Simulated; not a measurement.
{"formula": "CuGaSe2", "space_group": "I-42d", "property": "refractive index and optical absorption", "method": {"name": "r²SCAN by independent particles, moved to HSE06's gap, without excitons, local fields, phonons or spin–orbit coupling", "program": "dft", "known_error": "In our tests on 54 crystals with direct gaps over 1.2 eV, it missed the refractive index measured below the gap by 3% on average, while Abbe numbers were about a quarter too high, and absorption near the edge was often only half the measured."}, "notes": ["The onsets share the error of HSE06's gap. In our tests on 80 compounds of Cu or Ag, HSE06 missed the measured gap by 0.35 eV on average, and was usually too narrow.", "The remaining notes are on the crystal's structure and ground state.", "r²SCAN puts Cu's and Ag's filled d levels too high, so such a compound's gap is typically 0.6 to 1.1 eV too narrow, and can close."], "caution": "Some of these results are doubtful; see the notes after them.", "values": {"refractive_index_at_long_wavelengths": 2.86, "electronic_permittivity": 8.16, "refractive_index_at_589_nm": 3.18, "refractive_index_at_589_nm_by_polarisation": {"across c": 3.2, "along c": 3.13}, "birefringence_at_long_wavelengths": 0.01, "birefringence_at_589_nm": 0.062, "abbe_number": null, "onset_of_direct_absorption_at_1_per_μm_eV": 1.44, "onset_above_band_gap_eV": 0.09, "onset_of_direct_absorption_at_10_per_μm_eV": 2.53, "direct_absorption_at_589_nm_per_μm": 6.1, "efficiency_of_an_ideal_solar_cell_0.5_μm_thick_by_direct_absorption_percent": 30.7}, "measured": ["Measured: electronic permittivity 7.3 (298 K, from refractive index squared).", "Measured: electronic permittivity 7.3 (chalcopyrite, from refractive index squared).", "Measured: refractive index 2.72 (chalcopyrite).", "Measured: refractive index 2.6974 (chalcopyrite, at 10000 nm, in the basal plane).", "Measured: refractive index 2.7014 (chalcopyrite, at 10000 nm, along c).", "Measured: refractive index 2.74 (single crystal, at 2480 nm).", "Measured: refractive index 2.958 (chalcopyrite, at 780 nm, in the basal plane).", "Measured: refractive index 2.7192 (single crystal, at 6000 nm, along c).", "Measured: size of the birefringence 0.007 (ne > no)."], "structure": {"cell": {"a": 5.608, "c": 11.097}, "sites": [["Cu", "4a", 0, 0, 0], ["Ga", "4b", 0, 0, 0.5], ["Se", "8d", 0.2464, 0.25, 0.125]], "relaxed_in": "r²SCAN", "starting_structure": "a measured one from the Crystallography Open Database"}, "ground_state": {"method": "r²SCAN", "program": "dft", "energy_above_hull_meV_per_atom": 0, "magnetic_order": "none"}, "notes_on_the_results": {"notes": ["Every transition is moved up by 0.79 eV, which makes the least direct gap 1.35 eV, as in HSE06. That is also its band gap.", "The transition across r²SCAN's least direct gap, at Γ, is allowed: its Kane energy 2|p|²/m is 2.2 eV, as a mean over polarisations (0.00 across c and 6.5 along c). Another strong transition lies only 0.11 eV higher, and isn't counted.", "Some polarisation reaches 1 per μm at 1.37 eV, and at 1.48 eV all of them do, a spread of 0.11 eV. By axis, it is first reached at 1.48 eV across c and 1.37 eV along c.", "Up to 8 eV, the mean ε₂, smoothed, has peaks of 8.3 at 3.0 eV, 8.0 at 5.0 eV, 9.8 at 6.0 eV and 10 at 6.9 eV.", "Light of 589 nm lies above the direct gap, so the index there is the real part of a complex one, which we haven't tested and which can change fast with the wavelength. The mean index rises by 0.2570 from 656 to 486 nm, for an Abbe number of 8.5, which doesn't count, since the crystal absorbs at or near those wavelengths.", "Sunlight (AM1.5G) offers 34.6 mA/cm² above the band gap of 1.35 eV, of which a film 500 nm thick on a mirror, with no reflection at its front, absorbs 31.7. With only the radiative loss of a perfect absorber with that gap, a film's efficiency would be 30.7%. That is as uncertain as the absorption near the edge.", "The shift exceeds the gap that it corrects, so the strength of the absorption near the edge is uncertain."]}, "run_times": {"this_property": ["HSE06 single point (8 atoms, 5×5×5 k-mesh): 49 s on 16 vCPUs (AMD EPYC).", "r²SCAN single point with independent-particle optics, 2 runs (8 atoms, 200 k-points): 16 s (1 k-point for the optics, 13 empty bands) and 4.0 min (34 empty bands) on 4 vCPUs (Intel Xeon).", "Together these used 30 vCPU-minutes."]}}